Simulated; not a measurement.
{"formula": "YInO3", "space_group": "P6_3cm", "property": "point defect", "of": {"defect": "F on O's site", "site": ["O", "6c", 0.3059, 0, 0.0991]}, "method": {"name": "r²SCAN supercell at one k-point, searched from several starting structures in PBEsol, corrected for its size, and set against HSE06's band edges, with the energies of the states that are stable or nearly so from a larger supercell of 210 atoms", "program": "VASP 6.6.1, with our DFT code for the band edges and the permittivity, and pydefect 0.10.1 for the correction", "known_error": "Twenty donors' levels were 0.15 eV from measured ones on average, but the seven deeper than 0.1 eV were 0.4 off and the worst 1.4; formation energies were 0.5 eV off for Schottky and Frenkel pairs, nearly all in halides, and a like calculation of neutral oxygen vacancies was 0.8 eV off; those tests had no larger supercell."}, "notes": ["Only the nearest neighbours are listed, so longer bonds may be left out. An element's sites are numbered in the order in which the structure lists them. HSE06 often makes so wide a gap too narrow, by a few tenths of an eV or, in the widest, by over 2 eV, so levels may lie further from one edge or both than is given, and one just inside the true gap may be missed. The edges' error also passes into the formation energies of charged states, and of those with a shallow or localised carrier.", "The remaining notes are on the crystal's structure and ground state.", "The gap in r²SCAN is typically 20 to 30% too narrow, by our tests."], "caution": "Some of these results are doubtful; see the notes after them.", "structure": {"cell": {"a": 6.288, "c": 12.27}, "sites": [["Y", "2a", 0, 0, 0], ["Y", "4b", "1/3", "2/3", 0.0356], ["In", "6c", 0.3334, 0, 0.2702], ["O", "2a", 0, 0, 0.3022], ["O", "4b", "1/3", "2/3", 0.2422], ["O", "6c", 0.3059, 0, 0.0991], ["O", "6c", 0.3622, 0, 0.4397]], "relaxed_in": "r²SCAN", "starting_structure": "a measured one from the Crystallography Open Database"}, "values": {"host_band_gap_eV": 3.57, "stable_charges": [1, 0], "transition_levels": [{"charges": "+1/0", "above_valence_band_eV": 3.53, "below_conduction_band_eV": 0.03, "kind": "shallow donor"}], "formation_energy_with_fermi_level_at_valence_band_top_eV": {"+1": -2.56, "0": 0.97}, "formation_energy_with_fermi_level_in_mid_gap_eV": -0.78, "growth_for_these_energies": {"favours_the_defect": "most", "chemical_potentials_from_elements_at_0_K_eV": {"F": -4.48, "O": -3.07}, "in_equilibrium_with": ["solid In₂O₃ from the Materials Project", "solid Y₂O₃ from the Materials Project", "solid InO from Alexandria", "solid YOF from the Materials Project"]}}, "ground_state": {"method": "r²SCAN", "program": "our DFT code", "energy_above_hull_meV_per_atom": 4, "magnetic_order": "none"}, "notes_on_the_results": {"notes": ["Charges from +1 to −1 were calculated, in a supercell of 90 atoms whose images lie 10.9 Å apart. There, at one mean-value k-point, away from Γ, VASP relaxed 36 defect structures with PBEsol, and then, with r²SCAN, the best at each charge that the defect held. A relaxation stops, often at its first step in the second functional, once it is predicted to gain under 4 meV more in the first or 8 meV in the second, and that gain is counted. One that runs out of steps may have up to 50 meV left. The size correction (after Kumagai and Oba) uses a static permittivity of 12.5 to 12.7 by axis. Each of three sites of O had its own search through the charges. The numbers here are for the site O3, on which the defect costs least in r²SCAN, to within 0.05 eV, at a charge of +1. Of the four sites that O has, only three were calculated.", "Aligned by the mean electrostatic potential, HSE06's valence-band top lies 0.69 eV below r²SCAN's, and its conduction-band bottom 0.24 eV above r²SCAN's, whose gap is 2.64 eV with the supercell's settings. Unless it is said below, a deep level stays put while those edges move, so its depth changes by that edge's shift.", "With r²SCAN, VASP also relaxed the states that are stable or nearly so in a larger supercell, of 210 atoms whose images lie 13.8 Å apart, and corrected them likewise. That changed their energies by −0.03 eV at +1. The results include those changes, while the structures and any other state's energy are the first cell's. Counting from the valence-band top, the first cell alone gave (+1/0) shallow, about 0.034 eV from the conduction-band bottom by a hydrogen-like model.", "The level (+1/0) is shallow: no deeper state of its electron was found by a search that began in PBEsol, and a hydrogen-like model with a calculated band mass of 0.4 free-electron masses binds it by roughly 0.034 eV.", "At a charge of +1, it has 1 In at 2.24 Å, 3 Y at 2.36 to 2.45 Å and 2 O at 2.72 Å, where O had 1 In at 2.11 Å, 3 Y at 2.28 to 2.32 Å and 2 O at 2.81 Å.", "These energies put the crystal 4 meV per atom above its competing phases of other formulas, which is within the functional's error, so it is taken as level with them, which narrows the chemical potentials' range or fixes them.", "At a charge of −1 the extra electrons spread widely from each of the search's usual starting structures that settled in PBEsol, whose conduction band lies too low. So four distorted starting structures were relaxed again at a k-point where that band lies 0.72 eV higher. None gave a settled structure with those electrons localised in the gap. A DX centre isn't ruled out.", "The levels on the other sites are only for information, and are from r²SCAN's energies in the first supercell, counted from HSE06's valence-band top. On O4 it costs 0.05 eV more in mid-gap, and has (+1/0) shallow, about 0.034 eV from the conduction-band bottom by a hydrogen-like model. On O2 it costs 0.74 eV more in mid-gap, and has (+1/−1) at 3.53 eV.", "F₂ and O₂ are taken as no richer than at 1000 K and 1 bar, and all else is at 0 K. With the Fermi level less than 2.56 eV above the valence-band top its energy is below zero, so it would form until it had pushed the Fermi level back.", "The remaining notes are on the crystal's structure and ground state.", "Learned potentials relaxed some other structures of this formula and put them higher, and DFT didn't calculate them, so one may still be lower."]}, "run_times": {"this_property": ["Our DFT code, r²SCAN single point (30 atoms, 32 k-points): 22 s on 4 vCPUs (Intel Xeon 6975P-C).", "Our DFT code, HSE06 single point with band energies (30 atoms, 32 k-points, bands at 3 k-points): 97 s on 16 vCPUs (AMD EPYC).", "Our DFT code, r²SCAN single point with band energies (30 atoms, 75 k-points, bands at 4 k-points): 42 s on 4 vCPUs (Intel Xeon Platinum 8488C).", "Our DFT code, r²SCAN DFPT Γ-point phonons, permittivity and Born charges with their ground state (30 atoms, 75 k-points, further k-points of its own for the field's response): 14 min on 4 vCPUs (Intel Xeon Platinum 8375C).", "pydefect, finite-size charge corrections, 39 runs: 2 to 4 s each on 4 vCPUs, summing to 88 s.", "Its runs, timed or not, include those on the perfect crystal, and any on an element, but not those behind its hull of competing phases."]}}